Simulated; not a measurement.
{"formula": "C6H15NO2", "space_group": "P-1", "property": "spin–orbit splittings at the band edges", "method": {"name": "r²SCAN with spin–orbit coupling", "program": "dft", "known_error": "In our tests on 11 semiconductors with no atom heavier than tellurium, r²SCAN's split-off energies were typically 5% under the measured ones (in Carrier and Wei, arXiv:cond-mat/0403409), while its gaps are usually too narrow, and its spin splittings have had only one test against measurement (Sakano et al., arXiv:1205.3005)."}, "notes": ["The bands, and so the gap, were made self-consistent with spin–orbit coupling, with no atom moved.", "The crystal has an inversion, which with time reversal keeps every level twofold, so no band's spins are split.", "Coordinates of k are in the reciprocal axes of the conventional cell.", "The remaining notes are on the crystal's structure and ground state.", "In a crystal of molecules, the gap in r²SCAN+rVV10 was typically 35 to 45% narrower than by G₀W₀ in our tests."], "structure": {"cell": {"a": 6.425, "b": 6.79, "c": 9.285, "alpha": 106.2, "beta": 89.69, "gamma": 98.5}, "sites": [["C", "2i", 0.0144, 0.2499, 0.3593], ["C", "2i", 0.1823, 0.7155, 0.2294], ["C", "2i", 0.2116, 0.8434, 0.6936], ["C", "2i", 0.2321, 0.9233, 0.8641], ["C", "2i", 0.2911, 0.5681, 0.1106], ["C", "2i", 0.3619, 0.6883, 0.6334], ["H", "2i", 0.0291, 0.2969, 0.4819], ["H", "2i", 0.0591, 0.387, 0.3206], ["H", "2i", 0.1209, 0.1379, 0.3153], ["H", "2i", 0.1342, 0.044, 0.9065], ["H", "2i", 0.1687, 0.1359, 0.6742], ["H", "2i", 0.1894, 0.49, 0.0113], ["H", "2i", 0.1824, 0.7953, 0.9123], ["H", "2i", 0.2562, 0.9756, 0.5153], ["H", "2i", 0.4359, 0.6497, 0.0796], ["H", "2i", 0.3508, 0.6345, 0.511], ["H", "2i", 0.32, 0.5547, 0.6771], ["H", "2i", 0.4264, 0.0925, 0.6614], ["H", "2i", 0.3957, -0.0126, 0.9002], ["H", "2i", 0.3367, 0.4501, 0.1588], ["H", "2i", 0.4756, 0.2419, 0.3315], ["O", "2i", 0.0152, 0.3123, 0.7705], ["O", "2i", 0.3002, 0.858, 0.3258], ["N", "2i", 0.2694, 0.0265, 0.6321]], "relaxed_in": "r²SCAN+rVV10", "starting_structure": "a measured one from the Crystallography Open Database"}, "values": {"r²SCAN_gap_without_the_coupling_eV": 5.54, "r²SCAN_gap_with_the_coupling_eV": 5.54, "valence_top_at": "zone-boundary point k = (0.5, −0.5, 0)", "conduction_bottom_at": "zone-boundary point k = (0, 0.5, −0.5)", "valence_spin_splitting_meV": 0, "valence_spin_splitting_coefficient_α_eV_Å": 0, "conduction_spin_splitting_meV": 0, "conduction_spin_splitting_coefficient_α_eV_Å": 0}, "ground_state": {"method": "r²SCAN+rVV10", "program": "dft", "energy_above_hull_meV_per_atom": 46, "magnetic_order": "none"}, "notes_on_the_results": {"notes": ["Without the coupling, neither edge is a threefold level that lies clear of the other bands, so no split-off energy is given.", "The remaining notes are on the crystal's structure and ground state.", "Its volume ends 9% smaller than in the measured structure from which it began. The calculation leaves out thermal and zero-point expansion."]}, "run_times": {"this_property": ["r²SCAN single point, 2 runs (48 atoms): 5 s (24 k-points) and 15 s (120 k-points) on 16 vCPUs (AMD EPYC).", "r²SCAN single point with band energies, 2 runs (48 atoms, 24 k-points): 13 s (bands at 76 k-points) and 15 s (bands at 106 k-points) on 16 vCPUs (AMD EPYC).", "r²SCAN+SOC single point with band energies (48 atoms, 24 k-points, with a search for the band edges over many further k-points): 16 s on 16 vCPUs (AMD EPYC).", "Together these used 17 vCPU-minutes."]}}